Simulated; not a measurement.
{"formula": "Mn2AsP", "space_group": "P-6m2", "property": "electric field gradients and quadrupole couplings", "method": {"name": "r²SCAN", "program": "dft", "known_error": "In our tests on 74 crystals, none a known magnet or with a U, 83 quadrupole couplings lay typically 10% from the measured ones, but small ones can be far off, and in four salts with nearly degenerate d orbitals Fe's Mössbauer splittings were mostly 1.6 to 3 times too large."}, "notes": ["The gradients are for atoms at rest. Vzz is the tensor's principal value of largest size. A coupling is the size of eQVzz/h, for the isotope's tabulated quadrupole moment Q (Stone, IAEA, INDC(NDS)-0833, 2021).", "The gradients are those of the magnetic state, whose order, uneven filling of the orbitals or slight distortion can give a site a gradient or an asymmetry that the structure's symmetry forbids. Where it makes a site's atoms differ, the largest is given. An NQR line leaves out the hyperfine field of that order, which would split it.", "The remaining notes are on the crystal's structure and ground state.", "r²SCAN can give a metal moments that are too large, or that the real one lacks, and can choose the wrong order.", "r²SCAN's large moments on Mn made several metals' volumes over 5% too large in our tests."], "caution": "Some of these results are doubtful; see the notes after them.", "structure": {"cell": {"a": 3.563, "c": 5.678}, "sites": [["Mn", "2g", 0, 0, 0.2636], ["As", "1c", "1/3", "2/3", 0], ["P", "1f", "2/3", "1/3", 0.5]], "relaxed_in": "r²SCAN", "starting_structure": "a calculated one from the Open Quantum Materials Database"}, "values": {"sites": {"Mn": {"Vzz_1e21_V_per_m2": -2.48, "asymmetry": 0.0, "isotope": "55Mn", "quadrupole_coupling_size_MHz": 19.8, "highest_NQR_line_MHz": 5.94}, "As": {"Vzz_1e21_V_per_m2": 0.36, "asymmetry": 0.08, "Vzz_axis": "along c", "isotope": "75As", "quadrupole_coupling_size_MHz": 2.72, "highest_NQR_line_MHz": 1.36}, "P": {"Vzz_1e21_V_per_m2": 3.19, "asymmetry": 0.0}}}, "ground_state": {"method": "r²SCAN", "program": "dft", "energy_above_hull_meV_per_atom": 18, "magnetic_order": "antiferromagnetic"}, "notes_on_the_results": {"notes": ["At As, a coarser mesh of k-points changes the gradient by 14%.", "By Löwdin's projections, As's p orbital along the axis of Vzz holds 1.31 electrons, and the two across it 1.30 each on average. These counts move charge from anions to cations, so they compare only between sites with like neighbours, and to about 0.03 electron. In our tests an imbalance of under 0.2 electron followed the gradient poorly.", "At Mn and P, a coarser mesh of k-points may change the gradient by up to a quarter, or by 0.04 × 10²¹ V/m² where it is small.", "The remaining notes are on the crystal's structure and ground state.", "The crystal's relaxation began in space group Pmn2_1 with 8 atoms in the primitive cell, and ended within 0.03 Å of the higher symmetry of space group P-6m2.", "Against the structure on which the magnetic orders were first compared, the lowest one's relaxation strains the crystal by up to 2.2%."]}, "run_times": {"this_property": ["r²SCAN single point with electric field gradients, 2 runs (16 atoms, spin-polarised): 41 s (360 k-points) and 73 s (728 k-points) on 16 vCPUs (AMD EPYC).", "r²SCAN single point (16 atoms, 360 k-points, spin-polarised): 56 s on 16 vCPUs (AMD EPYC).", "Together these used 45 vCPU-minutes."]}}